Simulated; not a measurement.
{"formula": "TaP", "space_group": "P-6m2", "property": "orbital make-up of the electronic states", "method": {"name": "r²SCAN, with Löwdin's projections of the states", "program": "our DFT code", "known_error": "In our tests on 61 crystals, our DFT code and VASP agreed within 0.05 eV on a centre and 1 point on a share nine times in ten, but another choice of orbitals often changes a share by 10 to 60% of itself, and typically moves a centre by 0.1 eV, or by 0.3 for an early metal's d and 0.7 for a metal's p."}, "notes": ["Our DFT code projects the states on free atoms' orbitals, made orthogonal by Löwdin's method, and our own script averages over energy, so counts and shares are approximate.", "A shell's centre is the mean energy of the middle 80% of its filled states, over all its element's atoms, and its marks are the means around their 10% and 90% points. Its count includes its share of the bonds, so a formally empty shell has one too.", "Energies are from the Fermi level, and states are counted down to −17 eV. A shell may have gaps between its marks, so its centre is a mean and needn't be a level. Weight in a distant band can pull a mark far out, and the centre too.", "Densities of states are of both spins, and are converged to about 5%, except beside narrow peaks and in dips. Those at the Fermi level are averaged over about 0.1 eV, so beside a steep edge they take in its tail.", "The rest of the states lies in shells that aren't named, such as most elements' outer s, or in no orbital, as between the atoms. Most metals' empty p shells aren't projected on, so their neighbours' counts and shares take in part of that weight.", "These states are calculated without spin–orbit coupling, which would split Ta 5d."], "caution": "The crystal's structure or ground state is in some doubt; see the notes after the results.", "values": {"filled_shells": {"Ta 5d": {"electrons_per_atom": 4.1, "centre_eV": -2.97, "lower_mark_eV": null, "upper_mark_eV": -0.7}, "P 3p": {"electrons_per_atom": 3.6, "centre_eV": -4.11, "lower_mark_eV": -6.4, "upper_mark_eV": -1.8}}, "states_at_the_fermi_level_per_eV_per_atom": 0.14, "mean_states_per_eV_per_atom_in_ranges_from_the_fermi_level": {"−1.5 to 0 eV": 0.64, "−0.3 to 0 eV": 0.15, "0 to 0.3 eV": 0.12, "0 to 1.5 eV": 0.29}, "shares_at_the_fermi_level_percent": {"Ta 5d": 91, "P 3p": 5, "the rest": 4}, "states_at_the_fermi_level_per_eV_per_atom_of_its_element": {"Ta 5d": 0.26, "P 3p": 0.014}}, "structure": {"cell": {"a": 3.315, "c": 3.316}, "sites": [["Ta", "1a", 0, 0, 0], ["P", "1d", "1/3", "2/3", 0.5]], "relaxed_in": "r²SCAN", "starting_structure": "a calculated one from the Alexandria database"}, "ground_state": {"method": "r²SCAN", "program": "our DFT code", "energy_above_hull_meV_per_atom": 5, "magnetic_order": "none"}, "notes_on_the_results": {"notes": ["Part of Ta 5d lies far down, among the s bands, which pull its lower mark down to −8.2 eV, so that isn't given as a value.", "Within 1.5 eV of the Fermi level the density of states, per eV and atom and averaged over about 0.1 eV, is highest (1.15) at −1.05 eV. It stays above half of that from −1.43 to −0.63 eV. Within 1.5 eV of the Fermi level it is lowest (0.11) at +0.25 eV.", "The remaining notes are on the crystal's structure and ground state.", "The crystal lies 5 meV per atom above another structure of this formula, one from the Materials Project in space group I4_1md."]}, "run_times": {"this_property": ["Our DFT code, r²SCAN single point with density of states (2 atoms, 1,584 k-points, 10,580-point k-mesh for the density of states): 11 s on 4 vCPUs (AMD EPYC)."]}}